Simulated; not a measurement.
{"conductor": "Al3Li (L12)", "fault": "Li-rich antiphase boundary on (1 0 1), with the vector 1/2[1 -1 0]", "series": ["Planar faults in Al3Li (L12)"], "method_of_the_energies": "Plane-wave PAW DFT in our DFT code, at 0 K, without vibrations or spin–orbit coupling. The periodic cell has 52 atoms, and two faults about 18 Å apart, which an inversion makes alike. r²SCAN relaxed its atoms (to 0.015 eV/Å, on a coarser mesh, and without the program's test for saddles) and its third vector. The energies are single points on a mesh of 540 k-points in the whole zone, in 2 layers along the normal, with a Gaussian smearing of 0.15 eV extrapolated to none, and with the search for lower electronic states on. Those in PBEsol and RPBE are on r²SCAN's structures, scaled evenly to each method's own bulk volume. The plane waves fade out smoothly around 450 eV in r²SCAN, 450 eV in PBEsol and 450 eV in RPBE. The fault's energy is the excess over the perfect crystal, on the same k-points in the plane, so that much of their error cancels. This fault is off the crystal's composition, so its energy depends on the chemical potential of Al. It's given at that of elemental Al, the highest possible, at which the compound needn't be stable. It falls by 1.41 J/m² for each eV by which that potential is lower.", "method_of_the_resistance": "Landauer transmission at zero bias between two semi-infinite perfect crystals, from plane-wave PAW DFT in our DFT code, in r²SCAN, PBEsol and LAK (the meta-GGA of Lebeda, Aschebrock and Kümmel), all on one structure. The junction's potential comes from a slab of 72 atoms, with about 15 Å or more of each crystal, k-points that span 38 Å or more, a Gaussian smearing of 0.1 eV and no search for lower electronic states. The program then solved that slab again with Fermi–Dirac occupations at 300 K, on k-points that it chose for an error of 2% in the resistance (320 inequivalent ones in r²SCAN, where the table of runs counts the first run's). Each crystal's potential comes from a bulk run of its own. The plane waves fade out smoothly around 300 eV in r²SCAN, 300 eV in PBEsol and 570 eV in LAK. The conductance per area, G, is averaged over the electrons' energies at 300 K, with the atoms at rest, and is summed over 1,664 inequivalent k-points in r²SCAN, which the program refined. With G₁ and G₂ the perfect crystals' ballistic conductances, the specific resistance is 1/G − (1/G₁ + 1/G₂)/2, a formula that takes the arriving electrons' directions to be randomised. 1 fΩ m² is 10⁻¹⁵ Ω m². The junction is one fault of the periodic cell, cut midway to the next on each side, and not relaxed again.", "structure_found_by": "The crystal above a plane was moved by the vector, which has a part along the normal, so that atomic layers are missing or doubled there. The plane's place was chosen to leave it Li-rich. r²SCAN relaxed that from a shaken start, in its smallest repeat. So it's the sharp fault, with no search for a wider or rebuilt one.", "tests": "For four faults in Cu, Ru and NiAl, a cell about 1.5 times as long, on finer meshes, changed the energy by under 1% and the resistance by under 3%. On 15 ordered grain boundaries in 11 conductors, 25 Å of each crystal in the slab changed the resistance by at most 0.5%. As a second code, SIESTA with TBtrans repeated 21 of our smaller general boundaries and faults in PBEsol, on the same structures and by the same formula. Of those, 9 had guests, and all were drawn at random. Our DFT code's whole resistance differed from SIESTA's by a median 0.9%, and by at most 19%.", "lab_check": "We found no usable measurement of the resistance of a boundary or fault in such a compound. On elemental metals' clean boundaries this method missed its lab check, as in earlier studies, since real polycrystals resisted up to several times as much. These energies haven't been compared with measurements.", "geometry": {"r²SCAN_lattice_constants_A": [4.001, 4.001, 4.001], "further_slide_as_it_relaxed_A": 0.1, "Al_atoms_beyond_the_formula's_per_nm2": -8.8}, "energy_at_the_chemical_potential_of_elemental_Al_J_m2": {"r²SCAN": 0.138, "PBEsol": 0.135, "RPBE": 0.133}, "resistance": {"r²SCAN": {"specific_resistance_fOhm_m2": 0.431, "conductance_per_fOhm_m2": 0.6611, "perfect_crystal's_ballistic_conductance_per_fOhm_m2": 0.925, "percent_of_channels_reflected": 28.5, "program's_estimate_of_the_k_sum's_error_in_the_conductance_percent": 1.1}, "PBEsol": {"specific_resistance_fOhm_m2": 0.413, "conductance_per_fOhm_m2": 0.6813, "perfect_crystal's_ballistic_conductance_per_fOhm_m2": 0.948, "percent_of_channels_reflected": 28.1, "program's_estimate_of_the_k_sum's_error_in_the_conductance_percent": 1.2}, "LAK": {"specific_resistance_fOhm_m2": 0.447, "conductance_per_fOhm_m2": 0.6452, "perfect_crystal's_ballistic_conductance_per_fOhm_m2": 0.907, "percent_of_channels_reflected": 28.9, "program's_estimate_of_the_k_sum's_error_in_the_conductance_percent": 1.1}}, "its_range_across_methods_as_percent_of_their_mean": 8.1, "resistivity_that_one_such_fault_across_a_line_every_10_nm_would_add_uOhm_cm": {"r²SCAN": 4.31, "PBEsol": 4.13, "LAK": 4.47}, "copper_by_the_same_methods": {"of": "the mean of six asymmetric high-angle grain boundaries", "specific_resistance_fOhm_m2": {"r²SCAN": 0.185, "PBEsol": 0.184, "LAK": 0.19}, "this_one's_over_that": {"r²SCAN": 2.3, "PBEsol": 2.2, "LAK": 2.4}}, "the_fault": {"about": "In r²SCAN, against the perfect crystal with as many atoms, so that the excess volume and the changes in pairs include the change of composition. An atom is disturbed if its dozen or so nearest neighbours lie, as a root mean square, over 0.28 Å from their places on either side, where one of the wrong element counts as missing.", "repeat's_area_A2": 22.6, "excess_volume_A3_per_A2": 0.0, "disturbed_atoms_per_nm2": 26.5, "thickness_of_their_layer_A": 4.3, "change_in_pairs_within_3.42_A_per_nm2": {"Li–Li": 8.8, "Li–Al": 8.8, "Al–Al": -17.7}, "shortest_distances_A": {"Li–Li": {"here": 2.84, "in_the_bulk": 4.0}, "Li–Al": {"here": 2.78, "in_the_bulk": 2.83}, "Al–Al": {"here": 2.8, "in_the_bulk": 2.83}}, "roomiest_hole's_distance_to_its_atoms_A": {"here": 2.0, "in_the_bulk": 2.0}}, "structure": {"repeat_in_the_plane_A": [[4.0009, 0.0, 0.0], [0.0, 5.6582, 0.0]], "lower_crystal": {"fills_the_heights_below_A": -0.707, "vectors_A": [[-4.0009, 0.0, 0.0], [0.0, -5.6582, 0.0], [0.0, 2.8291, 2.8291]], "atoms_A": [["Li", 0.0, 2.829, -2.829], ["Al", -2.0, 4.244, -1.415], ["Al", 0.0, 2.829, 0.0], ["Al", -2.0, 1.415, -1.415]]}, "atoms_between_A": [["Al", 0.0, 2.829, 0.0], ["Li", 0.0, 0.0, 0.0], ["Al", 2.001, 4.252, 1.408], ["Al", 2.002, 1.422, 1.415], ["Li", 0.002, 2.846, 2.82], ["Al", 0.002, 0.015, 2.826], ["Al", 2.004, 1.439, 4.235], ["Al", 2.004, 4.266, 4.249], ["Al", 0.003, 2.851, 5.638], ["Li", 0.004, 0.037, 5.646], ["Al", 2.005, 4.275, 7.047], ["Al", 2.005, 1.437, 7.107], ["Li", 0.004, 2.828, 8.446], ["Al", 0.004, -0.003, 8.465], ["Al", 2.005, 1.345, 9.926], ["Li", 2.005, 4.172, 9.945], ["Al", 0.003, 5.563, 11.284], ["Al", 0.002, 2.725, 11.344], ["Li", 2.003, 1.305, 12.745], ["Al", 2.005, 4.149, 12.753], ["Al", 0.003, 2.735, 14.142], ["Al", 0.003, 5.561, 14.156], ["Al", 2.005, 1.326, 15.565], ["Li", 2.005, 4.154, 15.571], ["Al", 0.005, 5.577, 16.976], ["Al", 0.005, 2.747, 16.984], ["Al", 2.007, 4.17, 18.391], ["Li", 2.007, 1.34, 18.391]], "upper_crystal": {"fills_the_heights_above_A": 19.098, "vectors_A": [[-4.0009, 0.0, 0.0], [0.0, -5.6582, 0.0], [0.0, 2.8291, 2.8291]], "atoms_A": [["Li", 2.007, -1.489, 15.562], ["Al", 0.006, -0.074, 16.976], ["Al", 2.007, -1.489, 18.391], ["Al", 0.006, -2.903, 16.976]]}}, "run_times": ["r²SCAN relaxation of the bulk, in our DFT code (4 atoms): 6 s on one H100.", "r²SCAN relaxation of the faulted cell, in our DFT code (52 atoms): 36 s on 16 vCPUs (Intel Xeon).", "r²SCAN single points of the grains' perfect crystals, in our DFT code, 2 runs (4 atoms): 8 to 65 s each on 16 vCPUs (Intel Xeon, Intel Xeon 6975P-C).", "r²SCAN single point of the bicrystal, in our DFT code (52 atoms): 370 s on 16 vCPUs (Intel Xeon 6975P-C).", "PBEsol relaxation of the bulk, in our DFT code (4 atoms): 7 s on one H100.", "PBEsol single point of the bicrystal, in our DFT code (52 atoms): 452 s on 16 vCPUs (AMD EPYC 9755).", "PBEsol single points of the grains' perfect crystals, in our DFT code (4 atoms): 87 s on 16 vCPUs (Intel Xeon).", "RPBE relaxation of the bulk, in our DFT code (4 atoms): 7 s on one H100.", "RPBE single point of the bicrystal, in our DFT code (52 atoms): 626 s on 16 vCPUs (Intel Xeon).", "RPBE single points of the grains' perfect crystals, in our DFT code (4 atoms): 50 s on 16 vCPUs (AMD EPYC 9755).", "r²SCAN relaxation of the bulk, in our DFT code (1 atoms): 5 s on 16 vCPUs (AMD EPYC).", "r²SCAN single point of elemental Al, in our DFT code (1 atoms): 7 s on one H200.", "PBEsol relaxation of the bulk, in our DFT code (1 atoms): 5 s on 16 vCPUs (AMD EPYC).", "PBEsol single point of elemental Al, in our DFT code (1 atoms): 6 s on 16 vCPUs (AMD EPYC).", "RPBE relaxation of the bulk, in our DFT code (1 atoms): 6 s on 16 vCPUs (AMD EPYC).", "RPBE single point of elemental Al, in our DFT code (1 atoms): 6 s on 16 vCPUs (AMD EPYC).", "r²SCAN transmission in our DFT code (72 atoms): 1,060 s on 32 vCPUs (Intel Xeon).", "PBEsol transmission in our DFT code (72 atoms): 309 s on 32 vCPUs (AMD EPYC).", "LAK transmission in our DFT code (72 atoms): 1,985 s on 32 vCPUs (Intel Xeon)."]}